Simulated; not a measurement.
{"formula": "K3Li2F6", "space_group": "Fmmm", "property": "electric field gradients and quadrupole couplings", "method": {"name": "r²SCAN", "program": "dft", "known_error": "In our tests on 74 crystals, none a known magnet or with a U, 83 quadrupole couplings lay typically 10% from the measured ones, but small ones can be far off, and in four salts with nearly degenerate d orbitals Fe's Mössbauer splittings were mostly 1.6 to 3 times too large."}, "notes": ["The gradients are for atoms at rest. Vzz is the tensor's principal value of largest size. A coupling is the size of eQVzz/h, for the isotope's tabulated quadrupole moment Q (Stone, IAEA, INDC(NDS)-0833, 2021). A site's number counts its element's sites in the structure's order.", "The gradients are those of the magnetic state, whose order, uneven filling of the orbitals or slight distortion can give a site a gradient or an asymmetry that the structure's symmetry forbids. Where it makes a site's atoms differ, the largest is given. An NQR line leaves out the hyperfine field of that order, which would split it.", "The remaining notes are on the crystal's structure and ground state.", "r²SCAN can give a metal moments that are too large, or that the real one lacks, and can choose the wrong order."], "caution": "Some of these results are doubtful; see the notes after them.", "values": {"sites": {"K1": {"Vzz_1e21_V_per_m2": -3.42, "asymmetry": 0.27, "isotope": "39K", "quadrupole_coupling_size_MHz": 4.99, "highest_NQR_line_MHz": 2.52}, "K2": {"Vzz_1e21_V_per_m2": 1.07, "asymmetry": 0.98, "isotope": "39K", "quadrupole_coupling_size_MHz": 1.57, "highest_NQR_line_MHz": 0.9}, "Li": {"Vzz_1e21_V_per_m2": 0.02}, "F1": {"Vzz_1e21_V_per_m2": 1.08, "asymmetry": 0.19}, "F2": {"Vzz_1e21_V_per_m2": 11.3, "asymmetry": 0.05}}}, "structure": {"cell": {"a": 5.208, "b": 5.624, "c": 21.515}, "sites": [["K", "4a", 0, 0, 0], ["K", "8i", 0, 0, 0.1842], ["Li", "8i", 0, 0, 0.392], ["F", "8i", 0, 0, 0.3067], ["F", "16j", 0.25, 0.25, 0.0858]], "relaxed_in": "r²SCAN", "starting_structure": "a calculated one from the Alexandria database"}, "ground_state": {"method": "r²SCAN", "program": "dft", "energy_above_hull_meV_per_atom": 34, "magnetic_order": "ferromagnetic", "kind_of_order_is_decided_in_this_method": false}, "notes_on_the_results": {"notes": ["At K1, K2, F1 and F2, a coarser mesh of k-points may change the gradient by up to a quarter, or by 0.04 × 10²¹ V/m² where it is small.", "At Li the asymmetry comes out as 0.70, with Vzz along a, and 7Li's coupling and highest NQR line as 0.024 and 0.013 MHz. Only Vzz is given as a value, and it shows only that the gradient is near zero, since in a metal so small a one may be mostly the k-mesh's noise.", "Where the asymmetry is near 1, Vzz's sign and axis say little.", "The remaining notes are on the crystal's structure and ground state.", "The crystal's relaxation began in space group I4/mmm with 11 atoms in the primitive cell, and didn't keep that symmetry.", "The magnetic order is undecided, since the lowest states are too close to rank with confidence.", "The ground state's Fermi level lies about 0.4 eV below a gap of about 6.9 eV, with 1 hole between them for every 11 atoms. The crystal's carriers and moments are those of holes in its anions' p bands. A functional without exact exchange spreads such holes too far, and so can a hybrid on the same symmetric structure. A real crystal would probably trap them, on single anions or in bonds between two, and not be a magnetic metal."]}, "run_times": {"this_property": ["r²SCAN single point with electric field gradients, 2 runs (22 atoms, spin-polarised): 53 s (270 k-points) and 98 s (576 k-points) on 16 vCPUs (Intel Xeon)."]}}